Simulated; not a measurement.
{"formula": "AcCrO3", "space_group": "Pm-3m", "property": "Bader charges", "method": {"name": "r²SCAN+U (U = 1 eV on Cr), with Bader's analysis of the density", "program": "our DFT code", "known_error": "In our tests on over 100 crystals, our DFT code's and VASP's mean charges of an element differed by 0.01 e in the median, and by about 0.3 e at most, in perchlorates, where our DFT code's match a calculation with all the electrons."}, "notes": ["A Bader charge is not an oxidation state: in a salt it's usually smaller, and in an alloy it also counts how the atoms share the space.", "Our own script averages the atoms' charges, and gives any maximum of the density on a bond between two like atoms of a non-metal or metalloid to those atoms.", "The values leave out spin–orbit coupling.", "The remaining notes are on the crystal's structure and ground state.", "In our tests on oxides, the gap in r²SCAN with a U missed measured ones by 0.5 eV on average, and was about as often too wide as too narrow.", "r²SCAN+U can choose the wrong magnetic order, or give one to a crystal that really has none."], "structure": {"cell": {"a": 3.939}, "sites": [["Cr", "1a", 0, 0, 0], ["Ac", "1b", 0.5, 0.5, 0.5], ["O", "3d", 0.5, 0, 0]], "relaxed_in": "r²SCAN+U (U = 1 eV on Cr)", "starting_structure": "a calculated one from the Materials Project"}, "values": {"mean_charges_e": {"Cr": 1.86, "Ac": 2.27, "O": -1.38}, "mean_basin_volumes_Å3": {"Cr": 7.2, "Ac": 19.6, "O": 11.4}}, "ground_state": {"method": "r²SCAN+U", "program": "our DFT code", "energy_above_hull_meV_per_atom": 0, "magnetic_order": "antiferromagnetic"}, "run_times": {"this_property": ["Our DFT code, r²SCAN+U single point with Bader charges (10 atoms, 7×7×7 k-mesh, spin-polarised): 22 s on 4 vCPUs (Intel Xeon)."]}}